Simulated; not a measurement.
{"formula": "CoRuSi", "space_group": "P4/nmm", "property": "orbital make-up of the electronic states", "method": {"name": "r²SCAN, with Löwdin's projections of the states", "program": "our DFT code", "known_error": "In our tests on 61 crystals, our DFT code and VASP agreed within 0.05 eV on a centre and 1 point on a share nine times in ten, but another choice of orbitals often changes a share by 10 to 60% of itself, and typically moves a centre by 0.1 eV, or by 0.3 for an early metal's d and 0.7 for a metal's p."}, "notes": ["Our DFT code projects the states on free atoms' orbitals, made orthogonal by Löwdin's method, and our own script averages over energy, so counts and shares are approximate.", "A shell's centre is the mean energy of the middle 80% of its filled states, over all its element's atoms, and its marks are the means around their 10% and 90% points. Its count includes its share of the bonds, so a formally empty shell has one too.", "Energies are from the Fermi level, and states are counted down to −12 eV, or −17 for Si 3p. A shell may have gaps between its marks, so its centre is a mean and needn't be a level. Weight in a distant band can pull a mark far out, and the centre too.", "Densities of states are of both spins, and are converged to about 5%, except beside narrow peaks and in dips. Those at the Fermi level are averaged over about 0.1 eV, so beside a steep edge they take in its tail.", "The rest of the states lies in shells that aren't named, such as most elements' outer s, or in no orbital, as between the atoms. Most metals' empty p shells aren't projected on, so their neighbours' counts and shares take in part of that weight.", "The remaining notes are on the crystal's structure and ground state.", "r²SCAN puts the magnetic metals Cr, Fe and Co too low in energy beside many of their compounds, so one that has been made can seem unstable, most of all where that element is among its competing phases.", "r²SCAN can give a metal moments that are too large, or that the real one lacks, and can choose the wrong order."], "caution": "The crystal's structure or ground state is in some doubt; see the notes after the results.", "structure": {"origin_choice": 2, "cell": {"a": 3.52, "c": 5.905}, "sites": [["Co", "2a", 0.75, 0.25, 0], ["Ru", "2c", 0.25, 0.25, 0.3416], ["Si", "2c", 0.25, 0.25, 0.7419]], "relaxed_in": "r²SCAN", "starting_structure": "a calculated one from the Alexandria database"}, "values": {"filled_shells": {"Co 3d": {"electrons_per_atom": 7.9, "centre_eV": -2.42, "lower_mark_eV": -4.8, "upper_mark_eV": -0.6}, "Ru 4d": {"electrons_per_atom": 7.4, "centre_eV": -2.8, "lower_mark_eV": -5.6, "upper_mark_eV": -0.7}, "Si 3p": {"electrons_per_atom": 2.8, "centre_eV": -4.53, "lower_mark_eV": -6.7, "upper_mark_eV": -1.7}}, "states_at_the_fermi_level_per_eV_per_atom": 0.69, "mean_states_per_eV_per_atom_in_ranges_from_the_fermi_level": {"−1.5 to 0 eV": 1.12, "−0.3 to 0 eV": 0.62, "0 to 0.3 eV": 0.81, "0 to 1.5 eV": 0.63}, "shares_at_the_fermi_level_percent": {"Co 3d": 43, "Ru 4d": 40, "Si 3p": 9, "the rest": 8}, "states_at_the_fermi_level_per_eV_per_atom_of_its_element": {"Co 3d": 0.9, "Ru 4d": 0.83, "Si 3p": 0.18}}, "ground_state": {"method": "r²SCAN", "program": "our DFT code", "energy_above_hull_meV_per_atom": 115, "magnetic_order": "antiferromagnetic"}, "notes_on_the_results": {"notes": ["Within 1.5 eV of the Fermi level the density of states, per eV and atom and averaged over about 0.1 eV, is highest (1.51) at −1.30 eV. It stays above half of that from −2.38 to −0.28 eV, which reaches beyond those 1.5 eV. Within 1.5 eV of the Fermi level it is lowest (0.38) at the upper end of that range.", "The remaining notes are on the crystal's structure and ground state.", "The ground state leaves out spin–orbit coupling, which is strong on Ru, and can change or remove the moments, and with them the order and any gap."]}, "run_times": {"this_property": ["Our DFT code, r²SCAN single point with density of states (12 atoms, 300 k-points, 2,166-point k-mesh for the density of states, spin-polarised): 33 s on 16 vCPUs (Intel Xeon)."]}}